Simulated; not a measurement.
{"formula": "Tl2CeAs2O6", "space_group": "C2/m", "property": "band gap", "method": {"name": "HSE06, without phonons or spin–orbit coupling, but for the values that name the coupling", "program": "dft", "known_error": "In our three tests on gaps that end in an empty f level, HSE06 without spin–orbit coupling lay 0 to 1.1 eV above the measured optical gap."}, "notes": ["The change that spin–orbit coupling makes to the gap is from HSE06 made self-consistent with it.", "Coordinates of k are in the reciprocal axes of the conventional cell."], "caution": "The crystal's structure or ground state is in some doubt; see the notes after the results.", "values": {"band_gap_eV": 1.96, "gap_type": "direct", "valence_top_at": "zone-boundary point k = (1, 0, 0)", "conduction_bottom_at": "zone-boundary point k = (1, 0, 0)", "least_direct_gap_eV": 1.96, "band_gap_with_spin_orbit_eV": 1.85, "least_direct_gap_with_spin_orbit_eV": 1.85}, "structure": {"cell": {"a": 9.371, "b": 5.969, "c": 7.155, "beta": 108.8}, "sites": [["Tl", "4i", 0.2237, 0, 0.6518], ["Ce", "2a", 0, 0, 0], ["As", "4i", 0.4052, 0, 0.262], ["O", "4i", 0.2495, 0, 0.0448], ["O", "8j", -0.0162, 0.275, 0.7766]], "relaxed_in": "r²SCAN+rVV10", "starting_structure": "a calculated one from the Alexandria database"}, "ground_state": {"method": "r²SCAN+rVV10", "program": "dft", "energy_above_hull_meV_per_atom": 51, "band_gap_eV": 0.88, "band_gap_with_spin_orbit_eV": 0.79, "magnetic_order": "none"}, "notes_on_the_results": {"notes": ["The conduction bands are as low at the zone-boundary point k = (1, 0, −0.5), to within 0.01 eV.", "The remaining notes are on the crystal's structure and ground state.", "The crystal's relaxation moved far from the starting structure."]}, "run_times": {"this_property": ["HSE06 single point with band energies, 2 runs (11 atoms, bands at 2 k-points): 27 s (18 k-points) and 1.9 min (72 k-points) on 16 vCPUs (Intel Xeon).", "HSE06+SOC single point with band energies (11 atoms, 18 k-points, bands at 2 k-points): 2.6 min on 16 vCPUs (Intel Xeon).", "Together these used 79 vCPU-minutes."]}}